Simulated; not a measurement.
{"formula": "CsCN5", "space_group": "P2_1/c", "property": "lattice thermal conductivity", "of": {"temperature_K": 600}, "method": {"name": "the phonons' Boltzmann equation with three-phonon, four-phonon and isotope scattering, and wave-like tunnelling between branches, on forces from r²SCAN", "program": "The DFT code, phono3py 4.13 and FourPhonon 1.3, with our own scripts for the force constants", "known_error": "In our tests near 300 K, some in PBEsol, crystals that were too anharmonic for this method or had imaginary modes came out at 0.3 to 4 times the measured value."}, "notes": ["An element's sites are numbered in the order in which the structure lists them.", "Wavevectors q are in the reciprocal axes of the conventional cell.", "The remaining notes are on the crystal's structure and ground state.", "The gap in r²SCAN is typically 20 to 30% too narrow, by our tests."], "caution": "Some of these results are doubtful; see the notes after them.", "structure": {"cell": {"a": 4.438, "b": 8.737, "c": 11.881, "beta": 93.81}, "sites": [["Cs", "4e", 0.0886, 0.0276, 0.1909], ["C", "4e", 0.2729, 0.6432, 0.0158], ["N", "4e", 0.0575, 0.5455, 0.9661], ["N", "4e", 0.3803, 0.6496, 0.1242], ["N", "4e", 0.3971, 0.1823, 0.9769], ["N", "4e", 0.4075, 0.7466, 0.952], ["N", "4e", 0.413, 0.2405, 0.8739]], "relaxed_in": "r²SCAN", "starting_structure": "a measured one from the Crystallography Open Database"}, "values": {"conductivity_W_per_m_K": null}, "ground_state": {"method": "r²SCAN", "program": "dft", "energy_above_hull_meV_per_atom": 244, "magnetic_order": "none"}, "notes_on_the_results": {"notes": ["The conductivity isn't settled, since the calculation gives its phonons a mean width of 31.7% of their frequencies, counting none as over 100%, which is too wide for the method, whose limit is 8%. That width may be the method's error, since the crystal has stiff bonds, with phonons up to 1492 cm⁻¹, and where such bonds swing, as in a molecular ion, this method can overstate four-phonon scattering. Without four-phonon scattering, whose calculated rates are unsure once they are so high, the mean width would be 4.9%. The fitted force constants give no imaginary phonon.", "The solution itself came to 0.91 W/(m K), as a mean over directions. That and the figures below may be far off, and count as no values. In our tests, crystals that were too anharmonic mostly came out at 0.4 to 0.9 times their measured conductivities, but CuI at 4 times. The force constants were fitted to the forces in 70 randomly displaced supercells, with Born charges found by perturbation theory with r²SCAN.", "By direction, the solution came to 0.73 W/(m K) along a, 0.82 along b and 1.16 along c, and its principal values are 0.71, 0.82 and 1.19. The lowest lies 12° from a.", "The heat capacity is 1.97 MJ/(m³ K). In displacements as large as classical thermal motion's, the cubic forces are 14% of the harmonic ones. The strongest bonds set that figure, which says little of a loosely held atom. Over all the modes, most of which carry little heat, the phonons' widths are on average 31.7% of their frequencies, and would be 4.9% without four-phonon scattering. Four-phonon collisions make 59% of the scattering of those that carry the heat.", "Half of the heat is carried by phonons below 25 cm⁻¹, and nine tenths below 64, in a spectrum that reaches 1492 and whose widest gap runs from 572 to 742. Half is carried by free paths of over 1.5 nm, in modes that hold 0.85% of the heat capacity. Half is carried by phonons that are faster than 1.3 km/s, and half by those that live longer than 1.0 ps. These medians follow whichever modes still carry the heat, so more scattering can raise them.", "By frequency, in steps of 20 cm⁻¹ from zero, the shares of the heat are 21, 50, 17, 6, 2 and 1%, with 4% above 120. By branch, counted from the lowest at each wavevector, the first 6 carry 34, 15, 19, 4, 3 and 4%, and the other 78 together 22%.", "These are the 8 modes with the largest shares of the heat on this mesh of 165 wavevectors, each with its number of equivalent wavevectors, its frequency, speed and lifetime, and their joint share: branch 3 at q = (1/11, 0, 0), ×2, 21 cm⁻¹, 3.0 km/s, 3.7 ps, 6.6%; branch 3 at q = (0, 1/5, 0), ×2, 22 cm⁻¹, 2.7 km/s, 3.7 ps, 6.2%; branch 1 at q = (1/11, 0, 0), ×2, 11 cm⁻¹, 1.8 km/s, 6.6 ps, 4.4%; branch 1 at q = (1/11, 1/5, 0), ×4, 10 cm⁻¹, 1.2 km/s, 6.4 ps, 3.6%; branch 1 at q = (2/11, 1/5, 0), ×4, 22 cm⁻¹, 2.1 km/s, 2.0 ps, 2.9%; branch 2 at q = (0, 1/5, 0), ×2, 15 cm⁻¹, 2.0 km/s, 2.3 ps, 2.1%; branch 1 at q = (2/11, 2/5, 0), ×4, 23 cm⁻¹, 1.2 km/s, 4.6 ps, 2.0%; branch 1 at q = (0, 1/5, 0), ×2, 12 cm⁻¹, 1.5 km/s, 3.9 ps, 1.9%. The modes nearest Γ also stand for the longer waves that the mesh misses, so their shares, and those of the lowest frequencies, depend on the mesh. The four-phonon rates are sampled at random, so the lifetime and share of a mode that is scattered mostly that way can be far off.", "It would be 20% higher without four-phonon scattering, the same with one isotope of each element, and the same by relaxation times, which treat every collision as resisting the flow. Tunnelling between modes gives 91% of it, or 0.83 W/(m K), which is left out of the shares of the heat above. In grains of 100 nm, whose walls scatter every phonon, it is 0.91 W/(m K), or 100% as much. That includes 0.83 W/(m K) of tunnelling, which was calculated again with the walls' scattering added to the modes' widths. Of the heat in those grains, tunnelling aside, half is carried below 26 cm⁻¹ and nine tenths below 65, and the lowest three branches carry 66%. With tunnelling, the conductivity within such a grain is 0.73 W/(m K) along a, 0.82 along b and 1.16 along c. Tunnelling isn't calculated again for the mean values without four-phonon scattering and with one isotope of each element, but is held at 0.83 W/(m K).", "By the fitted force constants, the lowest optical mode at Γ is 37 cm⁻¹, moving the atoms mostly along b, with 57% of its kinetic energy on N (19% on N4 and 14% on N3) and 33% on Cs; and the lowest mode of the waves that double the cell, at q = (0, 0, 1/2), is 17 cm⁻¹, with 65% of its kinetic energy on Cs and 31% on N. Under 40 cm⁻¹ the fit can be off by tens of cm⁻¹, and can hide a weak instability. A mode can be low because its atoms are heavy, so these shares needn't show which atom is held most loosely.", "At 600 K its phonons are strongly damped. Heat then also shifts their frequencies, which is left out, and can change the value by a third or more. The widths and the four-phonon share may be too high, and the conductivity too low, since the crystal has stiff bonds, with phonons up to 1492 cm⁻¹, and where such bonds swing, as in a molecular ion, this method can overstate four-phonon scattering.", "A separate calculation of its harmonic spectrum, by frozen waves, found no imaginary mode at its own wavevectors."]}, "run_times": {"this_property": ["Drawing of randomly displaced supercells: 2 s on 4 vCPUs (AMD EPYC).", "r²SCAN single point, 66 runs: from 7 s (84 atoms, 3 k-points) to 24 s (140 atoms, 6 k-points) on 16 vCPUs, summing to 13 min.", "r²SCAN single point, 8 runs (84 atoms, 2 k-points): 17 to 21 s each on 4 vCPUs (AMD EPYC), summing to 2.5 min.", "r²SCAN DFPT permittivity and Born charges with their ground state (28 atoms, 36 k-points, further k-points of its own for the field's response): 19 s on 16 vCPUs (AMD EPYC).", "phono3py and FourPhonon, phonon Boltzmann transport with three-phonon scattering and randomly sampled four-phonon processes, after a fit of force constants to given forces (28 atoms, 165 three-phonon q-points): 8.3 min on 16 vCPUs (AMD EPYC).", "Together these used 6.0 vCPU-hours."]}}